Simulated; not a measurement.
{"formula": "LaMnPN", "space_group": "P4/nmm", "property": "relaxed structure and formation energy", "method": {"name": "r²SCAN", "program": "dft", "known_error": "On magnetic metals in our tests, it missed measured formation enthalpies by 0.08 eV per atom and volumes by 2% on average. Its competing phases and elements may have used any of our builds. Put on one zero, their energies agreed within 0.13 meV per atom in nine of ten, but about one magnetic run in fifty ended in another state."}, "notes": ["A learned potential took the relaxation's first steps, and DFT finished it. No distortion of lower symmetry was looked for, except any that an order of spins or orbitals brings, so the crystal may be unstable against one.", "The hull is built from a list of measured and predicted phases of these elements, in the same method. Most of those were relaxed by a learned potential and then loosely by DFT, which in a few left the potential's cell as it was.", "In our tests the cohesive energies of 22 transition metals missed by 0.4 eV per atom on average, and a compound carries its elements' errors in proportion.", "The states at the Fermi level are averaged over about 0.1 eV.", "Our list of phases has no other structure of this formula, so none was compared.", "r²SCAN can give a metal moments that are too large, or that the real one lacks, and can choose the wrong order."], "values": {"formation_energy_eV_per_atom": -1.238, "energy_above_hull_meV_per_atom": 20, "cohesive_energy_eV_per_atom": 5.07, "band_gap_eV": 0.0, "states_at_fermi_level_per_eV_per_atom": 0.12, "unenhanced_sommerfeld_coefficient_mJ_per_K2_per_mol_of_atoms": 0.29, "density_g_per_cm3": 6.62, "volume_Å3_per_atom": 14.98, "magnetic_order": "ferromagnetic", "kind_of_order_is_decided_in_this_method": true, "net_moment_μB_per_formula_unit": 1.88, "dimensions_of_bonding": 3, "is_polar": false, "nearest_neighbours_Å": {"P–N": 1.73, "Mn–P": 2.3, "La–N": 2.52}, "neighbours": {"La": "5 N (1 at 2.52 and 4 at 2.69 Å), 4 P at 3.07 Å, 4 Mn at 3.38 Å and 8 La (4 at 3.79 and 4 at 3.84 Å)", "Mn": "4 P at 2.30 Å, 4 Mn at 2.68 Å and 4 La at 3.38 Å [MnP₄ tetrahedron]", "P": "1 N at 1.73 Å, 4 Mn at 2.30 Å and 4 La at 3.07 Å", "N": "1 P at 1.73 Å and 5 La (1 at 2.52 and 4 at 2.69 Å)"}, "lowest_mixture_of_other_formulas": [{"formula": "LaMn2PN", "space_group": "Cmcm", "share_of_atoms": 0.588, "formation_energy_eV_per_atom": -1.099, "structure_is_from": "Alexandria"}, {"formula": "LaP", "space_group": "Fm-3m", "share_of_atoms": 0.176, "formation_energy_eV_per_atom": -1.823, "structure_is_from": "the Materials Project"}, {"formula": "La2P3N7", "space_group": "C2/c", "share_of_atoms": 0.176, "formation_energy_eV_per_atom": -1.26, "structure_is_by_analogy": true}, {"formula": "LaMnN2", "space_group": "Pmmn", "share_of_atoms": 0.059, "formation_energy_eV_per_atom": -1.147, "structure_is_from": "our own calculations"}], "energy_above_that_mixture_meV_per_atom": 20}, "structure": {"origin_choice": 2, "cell": {"a": 3.787, "c": 8.355}, "sites": [["La", "2c", 0.25, 0.25, 0.3352], ["Mn", "2a", 0.75, 0.25, 0], ["P", "2c", 0.25, 0.25, 0.8439], ["N", "2c", 0.25, 0.25, 0.6367]], "relaxed_in": "r²SCAN", "before_relaxation": {"source": "a calculated one, made by putting other elements into a structure from the Materials Project or the Crystallography Open Database and relaxing it with the learned potential PET-OMat", "space_group": "P4/nmm", "origin_choice": 2, "cell": {"a": 3.821, "c": 8.144}, "sites": [["La", "2c", 0.25, 0.25, 0.3325], ["Mn", "2a", 0.75, 0.25, 0], ["P", "2c", 0.25, 0.25, 0.8534], ["N", "2c", 0.25, 0.25, 0.6386]]}}, "notes_on_the_results": {"notes": ["Through its 5 N, La shares edges with 8 La, and corners with 4 La (La–N–La 170°). That count leaves out Mn and P.", "The formation energy is relative to double hcp La, antiferromagnetic δ-Mn (lower in r²SCAN than its usual form), black P (measured enthalpies usually start from red P or else from white P, which lies higher) and N₂ molecules.", "The relaxed crystal is itself among the listed phases, one from our own calculations.", "Its electrons could fill whole bands, but these overlap the next by at least 1.49 eV."]}, "run_times": {"relaxation_and_ground_state": ["r²SCAN single point, 15 runs: from 6 s (8 atoms, 294 k-points, light settings) to 32 s (8 atoms, 784 k-points, spin-polarised) on 4 vCPUs (AMD EPYC), summing to 4.1 min.", "r²SCAN single point, 12 runs (spin-polarised): from 8 s (16 atoms, 150 k-points, light settings) to 26 s (32 atoms, 96 k-points, light settings) on 16 vCPUs (AMD EPYC), summing to 3.0 min.", "r²SCAN relaxation, 4 runs (spin-polarised): from 10 s (8 atoms, 300 k-points, 6 steps) to 37 s (32 atoms, 105 k-points, 6 steps) on 16 vCPUs (AMD EPYC), summing to 92 s.", "r²SCAN relaxation (8 atoms, 294 k-points, 6 steps): 20 s on 4 vCPUs (AMD EPYC).", "r²SCAN single point with band energies (8 atoms, 784 k-points, bands at 186 k-points, spin-polarised): 12 s on 16 vCPUs (AMD EPYC).", "Together these used 94 vCPU-minutes."]}}